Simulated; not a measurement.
{"formula": "Ga4TiO8", "space_group": "C2/m", "property": "point defect", "of": {"defect": "O vacancy", "site": ["O", "4i", 0.1657, 0, 0.2202]}, "method": {"name": "r²SCAN supercell at one k-point, searched from several starting structures in PBEsol, corrected for its size, and set against HSE06's band edges", "program": "VASP 6.6.1, with our DFT code for the band edges and the permittivity, and pydefect 0.10.1 for the correction", "known_error": "Seven anion vacancies' levels were 0.6 eV from measured ones on average; formation energies were 0.5 eV off for Schottky and Frenkel pairs, nearly all in halides, and a like calculation of neutral oxygen vacancies was 0.8 eV off."}, "notes": ["In such a compound of Ti, HSE06's gap may be too wide as well as too narrow, and the levels' depths err with it. The edges' error also passes into the formation energies of charged states, and of those with a shallow or localised carrier.", "The remaining notes are on the crystal's structure and ground state.", "The gap in r²SCAN is typically 20 to 30% too narrow, by our tests."], "caution": "Some of these results are doubtful; see the notes after them.", "structure": {"cell": {"a": 12.234, "b": 3.023, "c": 9.495, "beta": 124.29}, "sites": [["Ga", "4i", 0.2402, 0, 0.6362], ["Ga", "4i", 0.4642, 0, 0.2877], ["Ti", "2a", 0, 0, 0], ["O", "4i", 0.1076, 0, 0.6891], ["O", "4i", 0.1657, 0, 0.2202], ["O", "4i", 0.3547, 0, 0.5406], ["O", "4i", 0.4428, 0, 0.0794]], "relaxed_in": "r²SCAN", "starting_structure": "a calculated one from the Materials Project"}, "values": {"host_band_gap_eV": 4.26, "stable_charges": [2, 0], "further_charges_may_be_stable": true, "transition_levels": [{"charges": "+2/0", "above_valence_band_eV": 3.55, "below_conduction_band_eV": 0.71}], "formation_energy_with_fermi_level_at_valence_band_top_eV": {"+2": -5.11, "0": 1.98}, "formation_energy_with_fermi_level_in_mid_gap_eV": -0.85, "growth_for_these_energies": {"favours_the_defect": "most", "chemical_potentials_from_elements_at_0_K_eV": {"O": -3.36}, "in_equilibrium_with": ["solid Ga₂O₃ from the Materials Project", "solid GaO from our own calculations"]}, "opposite_growth": {"chemical_potentials_from_elements_at_0_K_eV": {"O": -1.1}, "in_equilibrium_with": ["O₂ gas at 1000 K and 1 bar"], "adds_to_formation_energy_eV": 2.26}}, "ground_state": {"method": "r²SCAN", "program": "our DFT code", "energy_above_hull_meV_per_atom": 5, "magnetic_order": "none"}, "notes_on_the_results": {"notes": ["Charges from +2 to 0 were calculated, in a supercell of 65 atoms whose images lie 9.5 Å apart. There, at one mean-value k-point, away from Γ, VASP relaxed nine defect structures with PBEsol, and then, with r²SCAN, the best at each charge that the defect held. A relaxation stops, often at its first step in the second functional, once it is predicted to gain under 4 meV more in the first or 8 meV in the second, and that gain is counted. One that runs out of steps may have up to 50 meV left. The size correction (after Kumagai and Oba) uses a static permittivity of 10 to 79 by axis. Of three sites it is on the one that is lowest at a charge of +2, by 0.19 and 0.21 eV in PBEsol. Its other charges were started only there, and on another site its levels may differ. Of the four sites that O has, only three were calculated.", "Aligned by the mean electrostatic potential, HSE06's valence-band top lies 0.79 eV below r²SCAN's, and its conduction-band bottom 0.51 eV above r²SCAN's, whose gap is 2.97 eV with the supercell's settings. Unless it is said below, a deep level stays put while those edges move, so its depth changes by that edge's shift.", "The level (+2/0) takes more than one electron at once, but there the charge +1 lies 0.07 eV higher with its electron self-trapped (and its self-interaction taken out), so near that a negative U isn't shown.", "At a charge of +2, its 2 nearest Ga (at first 1.92 Å away) move about 0.3 Å outwards, and its nearest Ti (at first 1.92 Å away) moves about 0.3 Å outwards. At a charge of 0, its 2 nearest Ga (at first 1.92 Å away) move about 0.25 Å inwards, and its nearest Ti (at first 1.92 Å away) moves about 0.15 Å outwards.", "These energies put the crystal 5 meV per atom above its competing phases of other formulas, which is within the functional's error, so it is taken as level with them, which narrows the chemical potentials' range or fixes them.", "The following capture's numbers are only for information, and aren't settled, since one of its two states is never stable. At a charge of +1 the defect can capture a hole from the valence-band top, which frees 3.62 eV. The atoms then move, by 1.3 amu^½ Å in mass-weighted distance, and give 0.96 eV to phonons, so the emission peaks at 2.66 eV. Of that relaxation, 0.47 eV is the correction for the cell's size, mostly for the ions' polarisation beyond it. The motion and its forces are only those within the cell. By the forces that set off that motion, the phonons' mean energy is 79 meV, and so the Huang–Rhys factor is 12. That makes the band 0.65 eV wide at half its height in the cold, and 0.68 eV at 300 K. The two states' parabolas cross 1.8 eV up, which is the classical barrier to capture without light. Any error in HSE06's gap passes into these energies. This capture is at the level (+2/+1), 3.62 eV above the valence-band top and 0.64 eV below the conduction-band bottom. That isn't among the levels above, since the state at a charge of +1 misses being stable by 0.07 eV where it comes nearest. In that state the electron traps itself. 65% of its orbital is on one Ti, with 20% in all on two more Ti nearby. The first Ti's 5 bonds to O, of 1.77 to 1.95 Å, lengthen by between 0.03 and 0.07 Å.", "No run was made at a negative charge, since the search stops where PBEsol shows no level of the defect's own for more electrons, so such a state isn't ruled out.", "With the Fermi level at the valence-band top, the formation energy is −1.49 eV at a charge of +1. By these runs that charge is never stable.", "O₂ is taken as no richer than at 1000 K and 1 bar, and all else is at 0 K. With the Fermi level less than 2.56 eV above the valence-band top its energy is below zero, so it would form until it had pushed the Fermi level back."]}, "run_times": {"this_property": ["Our DFT code, r²SCAN single point (13 atoms, 81 k-points): 9 s on 4 vCPUs (AMD EPYC).", "Our DFT code, HSE06 single point with band energies (13 atoms, 81 k-points, bands at 1 k-point): 51 s on 16 vCPUs (AMD EPYC).", "Our DFT code, r²SCAN single point with band energies (13 atoms, 135 k-points, bands at 4 k-points): 10 s on 4 vCPUs (AMD EPYC).", "Our DFT code, r²SCAN DFPT Γ-point phonons, permittivity and Born charges with their ground state (13 atoms, 81 k-points, further k-points of its own for the field's response): 31 s on 16 vCPUs (AMD EPYC).", "Our DFT code, r²SCAN DFPT Γ-point phonons with their ground state (13 atoms, 240 k-points): 30 s on 16 vCPUs (AMD EPYC).", "pydefect, finite-size charge corrections, 11 runs: 2 to 4 s each on 4 vCPUs (AMD EPYC), summing to 30 s.", "Its runs, timed or not, include those on the perfect crystal, and any on an element, but not those behind its hull of competing phases."]}}